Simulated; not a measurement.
{"formula": "Sn2S3", "space_group": "P2_1/m", "property": "surface energy and band edges", "of": {"face": "(0 0 1)", "terminations": ["half a plane of Sn, with S at 0.84 Å beneath it as cut", "half a plane of Sn, with S at 1.44 Å beneath it as cut"]}, "method": {"name": "r²SCAN+rVV10 on a slab", "program": "dft"}, "notes": ["The cut leaves half of one plane on each side, and a face that ends in a whole plane can have very different values.", "The slab's two sides differ, so its energy and stress are their means, and any pair of numbers is in the order of the terminations.", "The slab is bare and stoichiometric. A learned potential (PET-OMat) chose its cut.", "The values leave out spin–orbit coupling."], "caution": "Some of these results are doubtful; see the notes after them.", "structure": {"cell": {"a": 7.651, "b": 3.755, "c": 8.511, "beta": 98.19}, "sites": [["Sn", "2e", 0.1163, 0.25, 0.3408], ["Sn", "2e", 0.6715, 0.25, 0.1319], ["S", "2e", 0.1152, 0.25, 0.8987], ["S", "2e", 0.5564, 0.25, 0.8297], ["S", "2e", 0.7972, 0.25, 0.4401]], "relaxed_in": "r²SCAN+rVV10", "starting_structure": "a calculated one from the Alexandria database", "slab": {"atoms": 60, "thickness_A": 25.3, "surface_cell": {"a": 7.51, "b": 7.65, "gamma": 90.0}}}, "values": {"mean_surface_energy_J_per_m2": null, "ionisation_energy_eV": null, "electron_affinity_eV": null}, "ground_state": {"method": "r²SCAN+rVV10", "program": "dft", "energy_above_hull_meV_per_atom": 72, "magnetic_order": "none"}, "notes_on_the_results": {"notes": ["As cut, the slab seems to have an electric field inside, from a polar cut or from charge that passes between its sides, and it wasn't relaxed. Another termination of this face needn't have one. Such a field tilts a slab's levels, and makes its energy depend on its thickness. So its figures are unreliable, and none is given as a value.", "The cut breaks 8.7 Sn–S (2.66 to 2.69 Å) bonds per nm², besides 3.5 Sn–S (3.13 Å) contacts, for the two new faces together.", "The remaining notes are on the crystal's structure and ground state.", "The crystal lies 72 meV per atom above another structure of this formula, a measured one (COD 9011236) in space group Pnma.", "At its size, the gap in r²SCAN+rVV10 is typically 20 to 40% too narrow, by our tests, and can be under half the real one."], "on_the_method": {"known_error": "None applies, since it gives no value."}}, "run_times": {"this_property": ["The learned potential PET-OMat, first guess at the structure, which DFT may not use (10 atoms): 12 s on 4 vCPUs (Intel Xeon).", "The learned potential PET-OMat, screening and relaxations of candidate slabs, 3 runs (at most 128 atoms): from 42 s (1 face) to 4.3 min (14 faces) on 16 vCPUs, summing to 6.1 min.", "r²SCAN+rVV10 relaxation in a fixed cell, 8 runs (18 k-points, cell with vacuum): from 25 s (20 atoms, 7 steps) to 52 s (30 atoms, 8 steps) on 16 vCPUs (Intel Xeon), summing to 4.8 min.", "r²SCAN+rVV10 single point, 19 runs: from 5 s (10 atoms, 160 k-points) to 2.9 min (60 atoms, 64 k-points, cell with vacuum) on 16 vCPUs, summing to 13 min.", "r²SCAN+rVV10 single point, 5 runs: from 13 s (10 atoms, 128 k-points) to 26 s (20 atoms, 10 k-points, cell with vacuum) on 4 vCPUs (Intel Xeon), summing to 1.8 min.", "r²SCAN+rVV10 single point with band energies, 4 runs (cell with vacuum): from 51 s (40 atoms, 24 k-points, bands at 21 k-points) to 81 s (30 atoms, 32 k-points, bands at 26 k-points) on 16 vCPUs (Intel Xeon), summing to 4.3 min.", "r²SCAN+rVV10 single point with band energies, 2 runs (10 atoms, bands at 1 k-point): 9 s (80 k-points) and 11 s (72 k-points) on 4 vCPUs (Intel Xeon).", "HSE06 single point with band energies (10 atoms, 72 k-points, bands at 5 k-points): 26 s on 16 vCPUs (AMD EPYC).", "HSE06 single point, 4 runs (cell with vacuum): from 62 s (20 atoms, 15 k-points) to 1.8 min (20 atoms, 10 k-points) on 16 vCPUs (Intel Xeon), summing to 5.5 min.", "Together these used 9.2 vCPU-hours.", "These runs were for 5 cuts of its faces together."]}}